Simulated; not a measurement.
{"formula": "Sm2Be2GeO7", "space_group": "P-42_1m", "property": "second-order optical susceptibility", "method": {"name": "r²SCAN perturbation theory to third order, for the electrons at low frequency with the ions held", "program": "Our DFT code for the response for the crystal's structure, with our own scripts for the figures over directions", "known_error": "In our tests on 17 crystals with gaps over 1.5 eV in r²SCAN, a main entry was typically 15% from the one measured with infrared light and at worst 3 times it, in NaNO₂, and small entries were far rougher."}, "notes": ["The response has local fields but no excitons, and keeps r²SCAN's own gap, which is about 5.3 eV on its k-mesh, though a mesh can miss the band edges.", "d is half of χ⁽²⁾, in Voigt's notation with x, y and z along a, b and c. Symmetry, and Kleinman's at low frequency, gives the entries that aren't listed, and all change sign in the inverted crystal.", "A powder's d is Kurtz and Perry's root mean square over orientations, which ignores phase matching. The largest d is a size, without its sign.", "Miller's ratio is the powder's d over the cube of the mean linear susceptibility.", "The tests that give the known error had no compound of Sm.", "The remaining notes are on the crystal's structure and ground state.", "Sm is calculated as trivalent, with its 4f electrons held in the core, so their moment and levels are left out. Its PAW file is pslibrary's, regenerated with an added f projector that was set by agreement with VASP.", "Sm's empty 4f level may really lie below the conduction band, and narrow the gap.", "The gap in r²SCAN is usually too narrow, unless a real 4f level lies inside it."], "values": {"powder_d_pm_per_V": 0.28, "largest_d_with_pump_and_harmonic_polarised_alike_pm_per_V": 0.38, "light_polarised_for_that_d": "at θ = 55° from z and φ = 45° from x", "d_pm_per_V": {"d14": 0.33}, "refractive_indices_for_light_polarised": {"across c": 1.931, "along c": 1.883}, "miller_ratio_pm_per_V": 0.015}, "structure": {"cell": {"a": 7.504, "c": 4.849}, "sites": [["Sm", "4e", 0.1589, 0.6589, 0.4955], ["Be", "4e", 0.3659, 0.8659, 0.0434], ["Ge", "2a", 0, 0, 0], ["O", "2c", 0, 0.5, 0.8239], ["O", "4e", 0.358, 0.858, 0.7183], ["O", "8f", 0.0789, 0.1724, 0.7911]], "relaxed_in": "r²SCAN", "starting_structure": "a measured one from the Crystallography Open Database"}, "ground_state": {"method": "r²SCAN", "program": "our DFT code", "energy_above_hull_meV_per_atom": 0, "magnetic_order_without_4f_moments": "none"}, "notes_on_the_results": {"notes": ["The structure was relaxed with older ones, and in this build has forces of up to 0.05 eV/Å. That build's file for Sm also holds the 4f electrons in the core. It would give a slightly different structure, which could change the smaller entries, but all the values are for the printed structure."]}, "run_times": {"this_property": ["Our DFT code, r²SCAN DFPT Raman tensors and χ⁽²⁾ with their ground state (24 atoms, 16 k-points, further k-points of its own for the field's response): 2.3 min on 16 vCPUs (Intel Xeon)."]}}